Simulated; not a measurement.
{"formula": "LaNiO3", "space_group": "Pnma", "property": "magnetic ground state among collinear orders", "method": {"name": "r²SCAN+U (U = 2.4 eV on Ni)", "program": "dft", "known_error": "On oxides and halides with a U in our tests, it told rightly whether a magnet has a net moment or is an antiferromagnet in 158 of 184, missed measured ordered moments by 0.3 μB on average, and gave an order to 10 of 11 that really have none. Its competing phases and elements may have used one too. Put on one zero, their energies agreed within 0.13 meV per atom in nine of ten, but about one magnetic run in fifty ended in another state."}, "notes": ["The moments are spins alone, and a site's is that within a sphere whose radius is about 0.4 of its atom's shortest bond.", "A label such as O1 counts that element's sites, in the structure's order.", "The polarisation is averaged over about 0.1 eV."], "caution": "Some of these results are doubtful; see the notes after them.", "values": {"magnetic_order": "ferromagnetic", "kind_of_order_is_decided_in_this_method": true, "net_moment_μB_per_formula_unit": 1.0, "magnetisation_T": 0.2, "site_moments_μB": {"Ni": 1.19, "O1": -0.08, "O2": -0.08}, "spin_polarisation_at_fermi_level_percent": 100, "whole_band_gap_of_the_insulating_spin_eV": 2.58, "list_of_orders": [{"order": "parallel spins", "energy_meV_per_magnetic_atom": 0}, {"order": "spins opposed in half of the Ni–Ni pairs at 3.83 Å, none at 3.86 Å and none at 5.41 Å", "energy_meV_per_magnetic_atom": 35}, {"order": "spins opposed in none of the Ni–Ni pairs at 3.83 Å, half at 3.86 Å and none at 5.41 Å", "energy_meV_per_magnetic_atom": 87}, {"order": "spins opposed in none of the Ni–Ni pairs at 3.83 Å, half at 3.86 Å and all at 5.41 Å", "energy_meV_per_magnetic_atom": 90}, {"order": "spins opposed in all of the Ni–Ni pairs at 3.83 Å, all at 3.86 Å and none at 5.41 Å (0.9 μB on Ni)", "energy_meV_per_magnetic_atom": 437}]}, "structure": {"cell": {"a": 5.403, "b": 7.67, "c": 5.496}, "sites": [["La", "4c", 0.0086, 0.25, 0.4968], ["Ni", "4a", 0, 0, 0], ["O", "4c", 0.498, 0.25, 0.5625], ["O", "8d", 0.2401, 0.5338, 0.7404]], "relaxed_in": "r²SCAN+U (U = 2.4 eV on Ni)", "starting_structure": "a calculated one from the Alexandria database"}, "ground_state": {"method": "r²SCAN+U", "program": "dft", "energy_above_hull_meV_per_atom": 0}, "notes_on_the_results": {"notes": ["By their coarse meshes of k-points, the list's energies can be several meV off.", "The pairs that O bridges at over 140° are Ni–O–Ni at 3.83 Å (160°) and 3.85 Å (164°).", "This is the lowest state found from 17 collinear starts. The list's distances and energies, per Ni, are from rougher runs with fewer k-points, on the structure relaxed from parallel spins. With the two compared states relaxed and with the full k-points, the best other state lies 34 meV per Ni higher. The best other state turns over less often than the simplest orders do, as with two layers up and two down. Against parallel spins, one of the simplest lies at +110 meV per Ni with the full k-points, and any that had only a rougher run may lie lower. The list leaves out further states, from +112 up.", "The electrons with a U may settle in several states, and this is the lowest that a search found in this cell.", "It is a half-metal, with its gap in the minority spin.", "The crystal comes out as a metal with its U, which suits insulators: a U favours moments, and an order of charges or orbitals that would open a gap can be missed."]}}